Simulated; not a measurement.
{"step": "CH3N(CH3)CH2CNCH3* → CH3NCCH2* + N(CH3)2*", "face": "CoSi₂(111)", "about": "Part of a network of reactions for the thermal atomic layer deposition of CoSi2 on itself. The slab was cut from the crystal at rev-vdW-DF2's lattice (a = 5.349 Å), and is 10.7 Å thick, with its lowest 50% of atoms held and Si outermost. In rev-vdW-DF2 it had the lowest surface energy of 18 endings of 9 low-index faces that aren't polar, each in its smallest cell, at chemical potentials midway between those of the film's equilibria with its two neighbouring solids. In rev-vdW-DF2's tests of this slab with Cl, CO and an adatom, a finer k-mesh than the energies' moved an energy of adsorption by up to 0.02 eV (1.6%), a wider cell (where the site was the same) by 0.01 eV (1.2%), and more held layers by 0.09 eV (7.5%), where the percentages are of those energies' mean size.", "method": "Plane-wave PAW DFT in our DFT code. rev-vdW-DF2 made the structures and vibrations, from starts that learned potentials proposed, and r²SCAN+rVV10, optB88-vdW and RPBE are single points on those structures. optB88-vdW is close kin to rev-vdW-DF2, so their agreement shows little, and RPBE has no dispersion, so it binds large fragments too weakly. A star marks what is adsorbed. Each fragment is alone in its cell on a clean face, where a film that grows is crowded and rough. Energies are electronic, with no zero-point energy unless they say so. The slab is Co36Si72, with its lowest 54 atoms held, in a cell of 1.12 nm² by 27.5 Å, with a dipole correction. Its k-mesh is 2×2 shifted for structures and 3×3 shifted for energies, which are extrapolated from a Gaussian smearing of 0.2 eV. Each energy had a search for lower electronic states. rev-vdW-DF2's also tested for a magnet, and the other methods have spin only where it found one. Wavenumbers are with the slab held still, so by the reduced mass the stretch of a bond to one of its atoms is too low, by up to about half where that atom is much the lighter. Reactants and products are each at their lowest found, and apart, from runs that aren't among those timed here. Atoms count as bonded within 1.22 times the sum of their covalent radii plus 0.1 Å, and hollows of different stacking aren't told apart.", "search": "The learned potential PET-MAD began 18 scans and 40 guesses with the bonds half made, and refined the lowest, which it also tried at 24 other places. Another learned potential climbed from 32 copies of the lowest tops. DFT tried 1 of the lowest paths, and a lower one may exist. Moves between sites and conformers are taken to be faster than the step. One calculator jumped between all these structures, which is the likely cause of any warning on its trajectory's energy.", "known_errors": ["Against 15 barriers of small molecules on Ru, Rh, Ir and NiAl, derived from measurements (three are those of functionals that match molecular beams, one of them RPBE), the mean absolute error was 0.41 eV (46% of the mean size) in rev-vdW-DF2, 0.50 (55%) in r²SCAN+rVV10, 0.35 (39%) in optB88-vdW and 0.16 (18%) in RPBE. On average rev-vdW-DF2 put the 7 from the gas 0.56 eV (77%) too low, the 5 splittings on the surface 0.29 eV (31%) too low and the 3 recombinations 0.28 eV (22%) too high. In rev-vdW-DF2, 29 differences between them of over 0.2 eV (0.87 on average) were 58% off, and 86% had the right sign. So rev-vdW-DF2 missed our pass mark (0.2 eV and 25%, with differences under 50% off and 85% right in sign). RPBE met it. Trends between faces are barely tested. No measured case had a halogen, a precursor or a large ligand, or was on Mo or a silicide.", "A random 162 steps were searched again on PET-MAD alone, about three times as hard and from another seed. In rev-vdW-DF2 its top was over 0.1 eV lower (about 14% of a typical barrier) in 24, and that much higher in 11. Only 10 of the lower ones were converged saddles that lead to the products, and those were at most 0.5 eV lower.", "As a test of the program alone, VASP made r²SCAN+rVV10 single points on the same structures for 1099 steps of smaller fragments without spin. Its barriers differed from our DFT code's by a mean 0.004 eV (0.6% of their mean size), and by at most 0.03."], "outcome": "The top is a saddle that was converged on DFT's forces, with a negative curvature along its mode. DFT relaxations from its two sides gave the structures before and after it. Those could stop at 0.05 eV/Å, so either may be a shelf and no true minimum.", "top_above_the_reactants_eV": {"rev-vdW-DF2": 0.78, "r²SCAN+rVV10": 0.8, "optB88-vdW": 0.72, "RPBE": 0.72, "range": "0.08 eV, 11% of their mean size (0.08 eV without RPBE)"}, "reaction_energy_eV": {"rev-vdW-DF2": -0.37, "r²SCAN+rVV10": -0.61, "optB88-vdW": -0.34, "RPBE": -0.55, "range": "0.27 eV, 58% of their mean size (0.27 eV without RPBE)", "signs": "agree"}, "rates": {"about": "By transition-state theory, at kT/h over the highest in free energy of the top and the two sides, with no tunnelling, diffusion or count of equivalent paths. Where two fragments meet, a constant is per site, and is to be multiplied by both coverages. The adsorbate's atoms vibrate harmonically on a rigid slab, with imaginary modes and those under 50 cm⁻¹ raised to that, which understates the entropy of what is loosely bound.", "°C": [200, 300, 400], "forward": {"rev-vdW-DF2_zero_point_change_to_the_top_eV": -0.11, "rev-vdW-DF2_prefactor_over_the_top_at_300_°C_per_s": "3.2e+13", "log10_rate_constant_per_s": {"rev-vdW-DF2": [6.3, 7.7, 8.6], "r²SCAN+rVV10": [6.0, 7.4, 8.4], "optB88-vdW": [6.9, 8.1, 9.0], "RPBE": [6.9, 8.2, 9.1], "range": [0.9, 0.8, 0.7], "range_without_RPBE": [0.9, 0.7, 0.6]}}, "backward": {"rev-vdW-DF2_zero_point_change_to_the_top_eV": -0.04, "rev-vdW-DF2_prefactor_over_the_top_at_300_°C_per_s": "9.2e+12", "log10_rate_constant_per_s": {"rev-vdW-DF2": [1.2, 3.3, 4.7], "r²SCAN+rVV10": [-1.7, 0.9, 2.8], "optB88-vdW": [2.0, 4.0, 5.4], "RPBE": [-0.1, 2.2, 3.8], "range": [3.7, 3.1, 2.6], "range_without_RPBE": [3.7, 3.1, 2.6]}}}, "in_rev-vdW-DF2": {"apart": {"CH3N(CH3)CH2CNCH3*": "N to 1 Si (×2); C to 1 Co and 1 Si", "CH3NCCH2*": "C to 1 Si; C to 1 Co and 2 Si; N to 1 Si", "N(CH3)2*": "N to 1 Co and 1 Si"}, "along_the_path": {"before": {"eV_against_the_top_on_the_structures_mesh": -0.77, "parting_C7–N10_Å": 1.51, "bonded": "N to 1 Si (×2); C to 1 Co and 1 Si"}, "top": {"eV_against_the_top_on_the_structures_mesh": 0.0, "parting_C7–N10_Å": 2.23, "bonded": "N to 1 Si (×2); C to 1 Co and 1 Si"}, "after": {"eV_against_the_top_on_the_structures_mesh": -0.9, "parting_C7–N10_Å": 3.46, "bonded": "N to 1 Si (×2); C to 1 Co and 2 Si; C to 1 Si"}}, "at_the_top": {"bonds_to_the_slab_Å": {"N5–Si(s)": [1.79], "C6–Co(s)": [1.99], "C6–Si(s)": [2.16], "N10–Si(s)": [1.85]}, "own_bonds_Å": {"C1–N5": 1.45, "N5–C6": 1.39, "C6–C7": 1.4, "N10–C11": 1.46, "N10–C15": 1.47}, "bader_charge_e": -1.49, "bader_charges_e": {"C1": 0.34, "N5": -1.39, "C6": -0.04, "C7": -0.01, "N10": -1.23, "C11": 0.31, "C15": 0.31}, "work_function_eV": {"clean": 5.15, "with_it": 3.93}, "d_band_centre_of_the_bonded_atoms_when_clean_eV": -1.26, "largest_move_of_a_slab_atom_Å": 0.16, "wavenumbers_cm-1": "295i 83 95 129 145 150 179 206 219 257 264 280 291 304 317 385 441 502 647 766 887 899 934 1024 1044 1061 1077 1109 1132 1153 1176 1212 1310 1381 1397 1403 1413 1420 1426 1432 1441 1448 1450 2877 2903 2905 2945 2951 2954 3010 3011 3012 3023 3101", "structure_Å": "C1 0.00 0.00 2.88; H2 -0.15 0.79 3.63; H3 -0.92 -0.60 2.82; H4 0.82 -0.66 3.21; N5 0.29 0.54 1.56; C6 1.44 1.25 1.25; C7 2.15 2.00 2.20; H8 1.97 1.90 3.27; H9 3.10 2.45 1.92; N10 1.11 3.95 1.96; C11 1.86 4.99 2.67; H12 2.89 5.02 2.29; H13 1.86 4.76 3.74; H14 1.41 5.99 2.53; C15 -0.18 3.70 2.61; H16 -0.74 2.92 2.07; H17 -0.80 4.62 2.64; H18 -0.01 3.37 3.65; Si(s) -0.65 0.48 0.04; Co(s) 1.25 1.72 -0.67; Si(s) 3.07 0.49 0.05; Si(s) 1.18 3.90 0.11"}}, "run_times": ["a search for a fragment's poses with the learned potential PET-MAD (126 atoms): 1,702 s on 16 vCPUs (Intel Xeon).", "a search for a step's saddles with the learned potential PET-MAD (126 atoms): 1,679 s on 16 vCPUs (Intel Xeon).", "rev-vdW-DF2 search for a saddle and its ends in our DFT code, with the learned potential PET-MAD choosing the steps (126 atoms): 358 s on 16 vCPUs (AMD EPYC).", "rev-vdW-DF2 relaxation of a slab in our DFT code (108 atoms): 32 s on 16 vCPUs (AMD EPYC).", "rev-vdW-DF2 single point on a slab in our DFT code, with a search for lower electronic states, 3 runs (108 to 126 atoms): 19 to 534 s each on 16 vCPUs (AMD EPYC, Intel Xeon).", "r²SCAN+rVV10 single point on a slab in our DFT code, with a search for lower electronic states, 2 runs (108 to 126 atoms): 115 to 210 s each on 16 vCPUs (AMD EPYC).", "optB88-vdW single point on a slab in our DFT code, with a search for lower electronic states, 2 runs (108 to 126 atoms): 45 to 65 s each on 16 vCPUs (AMD EPYC).", "RPBE single point on a slab in our DFT code, with a search for lower electronic states, 2 runs (108 to 126 atoms): 34 to 65 s each on 16 vCPUs (AMD EPYC, Intel Xeon).", "searches for saddles and their ends with a learned potential, and not DFT (126 atoms): 21 s on one shared H100.", "rev-vdW-DF2 force constants of an adsorbate by finite differences in our DFT code, 3 runs (126 atoms): 528 to 1,895 s each on 16 vCPUs (AMD EPYC, Intel Xeon)."]}